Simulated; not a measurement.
{"step": "Al(CH3)3* + TiBr4* → Al(CH3)3Br* + TiBr3*", "face": "γ-TiAl(110)", "about": "Part of a network of reactions for the thermal atomic layer deposition of TiAl on itself. The slab was cut from the crystal at rev-vdW-DF2's lattice (a = 2.808, c = 4.064 Å), and is 8.4 Å thick, with its lowest 57% of atoms held and Al outermost. Its indices are those of the usual four-atom cell, whose a is √2 times that one. In rev-vdW-DF2 it had the lowest surface energy, by only 1 to 3%, of 8 endings of 5 low-index faces that aren't polar, each in its smallest cell, at chemical potentials midway between those of the film's equilibria with its two neighbouring solids. In rev-vdW-DF2's tests of this slab with Cl, CO and an adatom, a finer k-mesh than the energies' moved an energy of adsorption by up to 0.02 eV (1.3%), a wider cell (where the site was the same) by 0.02 eV (1.4%), and more held layers by 0.09 eV (6.0%), where the percentages are of those energies' mean size. The film is taken to be this form of the crystal, though it may grow in another, or be amorphous. The clean slab has no moment in rev-vdW-DF2, but r²SCAN+rVV10 has a magnetic state that is 5 meV an atom lower, which isn't used.", "method": "Plane-wave PAW DFT in our DFT code. rev-vdW-DF2 made the structures and vibrations, from starts that learned potentials proposed, and r²SCAN+rVV10, optB88-vdW and RPBE are single points on those structures. optB88-vdW is close kin to rev-vdW-DF2, so their agreement shows little, and RPBE has no dispersion, so it binds large fragments too weakly. A star marks what is adsorbed. Each fragment is alone in its cell on a clean face, where a film that grows is crowded and rough. Energies are electronic, with no zero-point energy unless they say so. The slab is Al48Ti36, with its lowest 48 atoms held, in a cell of 1.37 nm² by 27.5 Å, with a dipole correction. Its k-mesh is 2×2 shifted for structures and 3×3 for energies, which are extrapolated from a Gaussian smearing of 0.2 eV. Each energy had a search for lower electronic states. rev-vdW-DF2's also tested for a magnet, and the other methods have spin only where it found one. Wavenumbers are with the slab held still, so by the reduced mass the stretch of a bond to one of its atoms is too low, by up to about half where that atom is much the lighter. Reactants and products are each at their lowest found, and apart, from runs that aren't among those timed here. For a metal complex that any cycle doses, a whole silane, H2, O2, O3 and N2O, that is only among the forms in which it lands from the gas. Atoms count as bonded within 1.22 times the sum of their covalent radii plus 0.1 Å, and hollows of different stacking aren't told apart.", "search": "The learned potential PET-MAD began 36 scans and 80 guesses with the bonds half made, and refined the lowest. Another learned potential climbed from 32 copies of the lowest tops. DFT tried 1 of the lowest paths, and a lower one may exist. Moves between sites and conformers are taken to be faster than the step. One calculator jumped between all these structures, which is the likely cause of any warning on its trajectory's energy.", "known_errors": ["Against 15 barriers of small molecules on Ru, Rh, Ir and NiAl, derived from measurements (three are those of functionals that match molecular beams, one of them RPBE), the mean absolute error was 0.41 eV (46% of the mean size) in rev-vdW-DF2, 0.50 (55%) in r²SCAN+rVV10, 0.35 (39%) in optB88-vdW and 0.16 (18%) in RPBE. On average rev-vdW-DF2 put the 7 from the gas 0.56 eV (77%) too low, the 5 splittings on the surface 0.29 eV (31%) too low and the 3 recombinations 0.28 eV (22%) too high. In rev-vdW-DF2, 29 differences between them of over 0.2 eV (0.87 on average) were 58% off, and 86% had the right sign. So rev-vdW-DF2 missed our pass mark (0.2 eV and 25%, with differences under 50% off and 85% right in sign). RPBE met it. Trends between faces are barely tested. No measured case had a halogen, a precursor or a large ligand, or was on Mo or a silicide.", "In all 26 whole reactions that were checked against tabulated enthalpies (of metal halides, carbonyls and RuO₄), all four methods put the way from the gaseous precursor to the film too far uphill, by a mean 1.6 to 1.9 eV a molecule (47% to 57% of the mean size). Their spread doesn't show this error, and how it's shared among the steps is unknown.", "A random 162 steps were searched again on PET-MAD alone, about three times as hard and from another seed. In rev-vdW-DF2 its top was over 0.1 eV lower (about 14% of a typical barrier) in 24, and that much higher in 11. Only 10 of the lower ones were converged saddles that lead to the products, and those were at most 0.5 eV lower.", "As a test of the program alone, VASP made r²SCAN+rVV10 single points on the same structures for 1099 steps of smaller fragments without spin. Its barriers differed from our DFT code's by a mean 0.004 eV (0.6% of their mean size), and by at most 0.03."], "outcome": "On the lowest proposed path DFT couldn't converge this step's saddle, so the barrier is only an estimate, which may be too high or too low. The top is no stationary point: DFT relaxed it with its reacting coordinates held where PET-MAD's path was highest, and with springs on any other bond within the adsorbate that was about to part. Its distances from the slab were held too, as a first relaxation slid away from that point or was otherwise unsound. ", "reaction_energy_eV": {"rev-vdW-DF2": 0.55, "r²SCAN+rVV10": 0.74, "optB88-vdW": 0.42, "RPBE": 0.12, "range": "0.62 eV, 136% of their mean size (0.32 eV without RPBE)", "signs": "agree"}, "in_rev-vdW-DF2": {"apart": {"Al(CH3)3*": "Al to 4 Al and 1 Ti; C to 1 Al (×2)", "TiBr4*": "Ti to 4 Al and 1 Ti; Br to 1 Al (×4)", "Al(CH3)3Br*": "Br to 1 Al; C to 1 Al", "TiBr3*": "Ti to 4 Al and 1 Ti; Br to 1 Al (×3)"}, "at_the_top": {"bonds_to_the_slab_Å": {"Al1–Al(s)": [2.72, 2.73], "C2–Al(s)": [2.33], "C10–Al(s)": [2.32], "Ti14–Al(s)": [2.73, 2.89], "Br17–Al(s)": [2.61], "Br18–Al(s)": [2.69, 2.82]}, "own_bonds_Å": {"Al1–C2": 2.07, "Al1–C6": 1.96, "Al1–C10": 2.07, "Ti14–Br15": 2.44, "Ti14–Br16": 2.38, "Ti14–Br17": 2.62, "Ti14–Br18": 2.72}, "bader_charge_e": -1.47, "bader_charges_e": {"Al1": 2.13, "C2": -0.93, "C6": -0.71, "C10": -0.93, "Ti14": 1.38, "Br15": -0.6, "Br16": -0.53, "Br17": -0.71, "Br18": -0.71}, "work_function_eV": {"clean": 4.29, "with_it": 4.68}, "moment_of_the_cell_μB": 0.89, "largest_move_of_a_slab_atom_Å": 0.16, "wavenumbers_cm-1": "86i 9 19 31 33 43 62 73 74 82 84 102 109 113 127 132 154 170 187 205 217 239 242 284 314 329 337 405 511 535 544 624 634 642 706 727 1179 1180 1190 1371 1374 1377 1379 1397 1399 2882 2884 2914 2944 2948 2979 3007 3008 3010"}}, "doubts": ["Some of these results are doubtful; see the notes after them."], "notes_on_the_results": {"doubts": ["TiBr3* has a moment, but r²SCAN+rVV10 would make the whole slab a magnet. So that method ran without spin, and its energy includes rev-vdW-DF2's change with spin, of -0.00 eV.", "TiBr3* has a moment in RPBE that differs from rev-vdW-DF2's by over 2 μB, so that energy may include the slab's own magnetism.", "The top has a moment, but r²SCAN+rVV10 would make the whole slab a magnet. So that method ran without spin, and its energy includes rev-vdW-DF2's change with spin, of -0.12 eV.", "The top has a moment in RPBE that differs from rev-vdW-DF2's by over 2 μB, so that energy may include the slab's own magnetism."]}, "run_times": ["a search for a fragment's poses with the learned potential PET-MAD (97 atoms): 925 s on 16 vCPUs (Intel Xeon).", "a search for a step's saddles with the learned potential PET-MAD (102 atoms): 3,987 s on 16 vCPUs (AMD EPYC).", "rev-vdW-DF2 search for a saddle and its ends in our DFT code, with the learned potential PET-MAD choosing the steps (102 atoms): 18,450 s on 16 vCPUs (AMD EPYC).", "rev-vdW-DF2 relaxation of a slab in our DFT code (84 atoms): 24 s on 16 vCPUs (AMD EPYC).", "rev-vdW-DF2 single point on a slab in our DFT code, with a search for lower electronic states, 3 runs (84 to 102 atoms): 22 to 315 s each on 16 vCPUs (AMD EPYC, Intel Xeon).", "r²SCAN+rVV10 single point on a slab in our DFT code, with a search for lower electronic states, 2 runs (84 to 102 atoms): 122 to 153 s each on 16 vCPUs (AMD EPYC).", "optB88-vdW single point on a slab in our DFT code, with a search for lower electronic states (84 atoms): 37 s on 16 vCPUs (AMD EPYC).", "RPBE single point on a slab in our DFT code, with a search for lower electronic states (84 atoms): 27 s on 16 vCPUs (AMD EPYC).", "searches for saddles and their ends with a learned potential, and not DFT (102 atoms): 13 s on one shared H100.", "rev-vdW-DF2 relaxation of a held top in our DFT code, with the learned potential PET-MAD choosing the steps (102 atoms): 120 s on 16 vCPUs (AMD EPYC).", "rev-vdW-DF2 single point on a slab in our DFT code, with a search for lower electronic states (102 atoms): 319 s on 32 vCPUs (Intel Xeon).", "optB88-vdW single point on a slab in our DFT code, with a search for lower electronic states (102 atoms): 305 s on 32 vCPUs (Intel Xeon).", "RPBE single point on a slab in our DFT code, with a search for lower electronic states (102 atoms): 518 s on 32 vCPUs (AMD EPYC).", "rev-vdW-DF2 force constants of an adsorbate by finite differences in our DFT code, 3 runs (102 atoms): 879 to 1,248 s each on 16 vCPUs (AMD EPYC)."]}